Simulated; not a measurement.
{"formula": "MgSe2O5", "space_group": "Pbcn", "property": "surface energy and band edges", "of": {"face": "(0 1 0)", "termination": "2 O, with 2 Se at 1.42 Å and MgO3 at 2.34 Å beneath it as cut"}, "method": {"name": "r²SCAN on a slab, with HSE06 for the band edges that are marked so", "program": "dft", "known_error": "In our tests on ten faces, ionisation energies were on average 0.4 eV off in HSE06 and 0.8 in r²SCAN, and up to 1.1 and 1.7 too low (MgO), and seven faces' affinities 0.3 and 0.4 eV off on average, and up to 0.9 and 1.2; the surface energy is untested."}, "notes": ["The cut isn't flat, but goes round some atoms.", "The cut breaks 9.7 Mg–O (2.10 Å) bonds per nm², for the two new faces together.", "The slab is bare and stoichiometric. A learned potential (PET-OMat) chose its cut and starting positions, from which r²SCAN relaxed it, with its middle held. A reconstruction may have been missed.", "The remaining notes are on the crystal's structure and ground state.", "The gap in r²SCAN is typically 20 to 30% too narrow, by our tests."], "caution": "Some of these results are doubtful; see the notes after them.", "values": {"surface_energy_J_per_m2": 0.62, "ionisation_energy_eV": 6.57, "electron_affinity_eV": 3.06, "ionisation_energy_hse06_eV": 7.09, "electron_affinity_hse06_eV": 2.69, "gap_at_face_eV": 3.51, "tensile_surface_stress_averaged_over_directions_N_per_m": 1.6, "outer_atoms_move_out_from_slab_middle_A": {"O": {"least": -1.05, "greatest": -0.56}}}, "structure": {"cell": {"a": 6.825, "b": 10.39, "c": 6.044}, "sites": [["Mg", "4c", 0, 0.0601, 0.25], ["Se", "8d", 0.1329, 0.3456, 0.0304], ["O", "4c", 0, 0.4315, 0.25], ["O", "8d", 0.1576, 0.0679, 0.5477], ["O", "8d", 0.1912, 0.2086, 0.1572]], "relaxed_in": "r²SCAN", "starting_structure": "a calculated one from the Materials Project", "slab": {"atoms": 128, "thickness_A": 20.8, "surface_cell": {"a": 6.82, "b": 12.09, "gamma": 90.0}}}, "ground_state": {"method": "r²SCAN", "program": "dft", "energy_above_hull_meV_per_atom": 0, "magnetic_order": "none"}, "notes_on_the_results": {"notes": ["Relaxing moves O atoms by up to 2.7 Å, so the values are of a face that has rearranged, and may no longer end as it was cut.", "The surface energy isn't converged with thickness: a thinner slab gives 0.57 J/m².", "The surface stress isn't converged with thickness: a thinner slab gives 1.3 N/m.", "Another cut of this face gives 0.61 J/m²."]}, "run_times": {"this_property": ["The learned potential PET-OMat, first guess at the structure, which DFT may not use (32 atoms): 13 s on 4 vCPUs (Intel Xeon).", "The learned potential PET-OMat, screening and relaxations of candidate slabs, 3 runs (at most 128 atoms): from 4.0 min (1 face) to 14 min (12 faces) on 16 vCPUs (AMD EPYC), summing to 24 min.", "r²SCAN relaxation in a fixed cell (64 atoms, 6 k-points, cell with vacuum, 6 steps): 2.8 min on 4 vCPUs (Intel Xeon Platinum 8175M).", "r²SCAN relaxation in a fixed cell, 7 runs (cell with vacuum): from 19 s (32 atoms, 9 k-points, 6 steps) to 1.9 min (128 atoms, 6 k-points, 8 steps) on 16 vCPUs, summing to 6.6 min.", "r²SCAN single point, 7 runs: from 16 s (32 atoms, 24 k-points) to 77 s (64 atoms, 6 k-points, cell with vacuum) on 4 vCPUs, summing to 4.7 min.", "r²SCAN single point, 9 runs: from 15 s (64 atoms, 18 k-points) to 69 s (128 atoms, 6 k-points, cell with vacuum) on 16 vCPUs (Intel Xeon), summing to 5.2 min.", "r²SCAN single point with band energies, 4 runs (cell with vacuum): from 57 s (64 atoms, 12 k-points, bands at 20 k-points) to 4.8 min (128 atoms, 6 k-points, bands at 17 k-points) on 16 vCPUs (Intel Xeon), summing to 8.7 min.", "r²SCAN single point with band energies, 2 runs (32 atoms, 18 k-points, bands at 1 k-point): 17 s each on 4 vCPUs (Intel Xeon).", "HSE06 single point with band energies (32 atoms, 18 k-points, bands at 1 k-point): 50 s on 16 vCPUs (Intel Xeon).", "HSE06 single point, 4 runs (cell with vacuum): from 36 s (64 atoms, 2 k-points) to 1.8 min (64 atoms, 4 k-points) on 16 vCPUs, summing to 4.4 min.", "Together these used 14 vCPU-hours.", "These runs were for 4 cuts of its faces together."]}}